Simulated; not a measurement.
{"formula": "SrMnOSe", "space_group": "P2_1/m", "property": "effective masses", "method": {"name": "r²SCAN without spin–orbit coupling or phonons, as the bare bands' conductivity masses, averaged over each edge's carriers at 300 K", "program": "The DFT code and BoltzTraP2 26.3.1", "known_error": "We have no test on magnets or on bands as narrow as its holes', whose masses depend strongly on the functional, and whose real carriers often hop as small polarons."}, "notes": ["A carrier's mass is the harmonic mean over directions.", "The distance to the next band is the least at one k-point, among the states within 0.1 eV of the edge.", "The moments are held in their order, which a real crystal may have lost at 300 K. Another order, even of nearly the same energy, can halve or double a heavy mass.", "The remaining notes are on the crystal's structure and ground state.", "r²SCAN can choose the wrong magnetic order, or give one to a crystal that really has none."], "caution": "The crystal's structure or ground state is in some doubt; see the notes after the results.", "structure": {"cell": {"a": 6.951, "b": 4.144, "c": 7.058, "beta": 118.63}, "sites": [["Sr", "2e", 0.1257, 0.25, 0.3666], ["Mn", "2e", 0.5602, 0.25, 0.1704], ["O", "2e", 0.8167, 0.25, 0.4401], ["Se", "2e", 0.6797, 0.25, 0.8797]], "relaxed_in": "r²SCAN", "starting_structure": "a calculated one from the Open Quantum Materials Database"}, "values": {"electron_mass_mₑ": 0.35, "electron_masses_by_direction_mₑ": {"along b": 0.27, "at 11° from the normal to the bc plane": 0.33, "at 11° from c": 0.55}, "electron_density_of_states_mass_mₑ": 0.35, "effective_density_of_conduction_states_at_300_K_per_cm3": 5.2e+18, "conduction_bottom_at": "Γ", "distance_to_the_next_conduction_band_of_its_spin_eV": 0.43, "hole_mass_mₑ": 3.6, "hole_masses_by_direction_mₑ": {"along b": 1.9, "along a": 3.5, "normal to the ab plane": 33}, "hole_density_of_states_mass_mₑ": 5.7, "effective_density_of_valence_states_at_300_K_per_cm3": 3.4e+20, "valence_top_at": "Γ", "distance_to_the_next_valence_band_of_its_spin_eV": 0.0}, "ground_state": {"method": "r²SCAN", "program": "dft", "energy_above_hull_meV_per_atom": 70, "magnetic_order": "antiferromagnetic"}, "notes_on_the_results": {"notes": ["The remaining notes are on the crystal's structure and ground state.", "The crystal's relaxation began in space group P4/nmm with 8 atoms in the primitive cell, and didn't keep that symmetry.", "Without a U, the gap in r²SCAN of a compound with moments on an open d shell can be several times too narrow."]}, "run_times": {"this_property": ["r²SCAN single point with band energies, 6 runs (8 atoms, 210 k-points, spin-polarised): from 13 s (bands at 1 k-point) to 34 s (bands at 320 k-points) on 16 vCPUs (AMD EPYC), summing to 2.5 min.", "BoltzTraP2, band interpolation and Boltzmann transport (8 atoms, 8 bands, 597 irreducible k-points): 11 s on 4 vCPUs (AMD EPYC).", "Together these used 41 vCPU-minutes."]}}